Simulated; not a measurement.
{"title": "Diffusion of Re through HfN, as an interstitial", "series": ["Guests in HfN, between the sites", "Re in conducting nitrides, between the sites"], "method": "Plane-wave PAW DFT in our DFT code, in a neutral periodic cell of the ideal crystal, of fixed size, at 0 K, with no zero-point energy or spin–orbit coupling. The learned potential PET-OMat-S 1.0 proposed starting structures, and gives none of the values. r²SCAN relaxed them with quicker settings: a 2×2×2 k-mesh, a smearing of 0.2 eV, coarser grids, larger cores for a host's late metals, and plane waves that fade out around 390 eV. r²SCAN's energies are single points at those structures, on a 6×6×6 mesh (interpolated from a coarser one) with that cutoff at 510 eV and a search for lower electronic and magnetic states, and are extrapolated from a smearing of 0.1 eV to none. PBEsol, RPBE and optB86b-vdW gave single points on the coarse mesh, with spin only where r²SCAN has moments and with those structures stretched to each one's own lattice, and take r²SCAN's correction for the mesh. As a second code, VASP repeated r²SCAN's single points on the coarse mesh, at 600 eV and with its own PAW datasets, and takes the same correction. It's left out where its run seems to have lost the guest's moment, or didn't converge.", "search": "The potential found 6 forms and tried 53 paths between them. r²SCAN then made 11 relaxations, screened the saddles that could matter by single points, and made 3 climbing-image elastic bands, from bent starts. No saddle's vibrations were calculated. The search lets the guest push out a host atom that stays near, but adds no other defect to the ideal crystal. This is diffusion through the perfect lattice, while in a real film grain boundaries are often much faster.", "definitions": "The migration barrier is the highest saddle of the lowest path found on which the guest can travel without end, over the defect's lowest form. The highest saddle over the guest's own element is the solution energy plus the barrier. The guest comes from hexagonal close-packed Re. A relaxation volume is by how much the defect would swell a free crystal, and directions are on the conventional cell's three axes.", "known_errors": "Interstitials' barriers in compounds haven't been checked against measurements. In tests, a final mesh 1.6 times as dense moved 9 barriers by 0.01 eV on average (0.4% of their size, and 0.03 eV at most), and 21 vacancies' formation energies by 0.03 eV on average (1.4% of their size, and 0.13 eV at most). Cells of twice the size moved 14 barriers by 0.09 eV on average (3.0% of their size, and 0.39 eV at most), and 12 vacancies' formation energies by 0.07 eV on average (2.3% of their size, and 0.29 eV at most). VASP in our DFT code's place moved 7 barriers by 0.01 eV on average (0.3% of their size, and 0.02 eV at most), and 4 vacancies' formation energies by 0.01 eV on average (0.3% of their size, and 0.02 eV at most). The search can miss a lower path or form. Of 53 routes that a test searched again, twice as hard and with other potentials, 4 ended with a saddle or a resting form over 0.1 eV lower, and 2 with one that much higher, by up to 23% of the barrier. ", "host": {"name": "HfN", "structure": "rock salt", "space_group": "Fm-3m (225)", "r²SCAN lattice constants, Å": [4.526, 4.526, 4.526], "r²SCAN bulk modulus, GPa": 282, "supercell": "128 sites, at least 12.8 Å from their images", "formation energy, eV per atom": {"r²SCAN": -1.88, "PBEsol": -1.88, "RPBE": -1.46, "optB86b-vdW": -1.88, "r²SCAN in VASP": -1.92}, "r²SCAN mean Bader charges, e": {"Hf": 2.02, "N": -2.02}, "r²SCAN chemical potentials, in eV from the pure elements'": {"Hf-rich (where N vacancies cost nothing)": {"Hf": -0.43, "N": -3.33}, "N-rich (where Hf vacancies cost nothing)": {"Hf": -1.31, "N": -2.44}}}, "values": {"migration barrier, eV": {"r²SCAN": 1.18, "PBEsol": 1.23, "RPBE": 1.04, "optB86b-vdW": 1.13, "r²SCAN in VASP": 1.18}, "solution energy, eV": {"r²SCAN": 10.83, "PBEsol": 11.09, "RPBE": 10.37, "optB86b-vdW": 10.83, "r²SCAN in VASP": 10.93}, "highest saddle over the guest's own element, eV": {"r²SCAN": 12.0, "PBEsol": 12.32, "RPBE": 11.41, "optB86b-vdW": 11.97, "r²SCAN in VASP": 12.1}, "directions": "That barrier is for travel in all three dimensions.", "agreement": "r²SCAN, PBEsol, RPBE and optB86b-vdW put the migration barrier from 1.04 to 1.23 eV, a spread of 16% of r²SCAN's value."}, "rates": {"about": "Each is log₁₀ of a rate in s⁻¹, as ν exp(−E/kT) with that functional's energy. ν is 4.1 THz, the frequency in a sine-shaped well of the limiting hop's r²SCAN height, length and mass. That leaves out the entropy and the number of equivalent hops, which can add two or more decades, and an error of 0.1 eV is 0.75 decades at 400 °C.", "one interstitial's passages over the highest saddle": {"100 °C": {"r²SCAN": -3.3, "PBEsol": -4.0, "RPBE": -1.4, "optB86b-vdW": -2.7}, "400 °C": {"r²SCAN": 3.8, "PBEsol": 3.4, "RPBE": 4.9, "optB86b-vdW": 4.1}, "800 °C": {"r²SCAN": 7.1, "PBEsol": 6.8, "RPBE": 7.7, "optB86b-vdW": 7.3}}}, "the lowest form, in r²SCAN": {"form": "The guest lies off the sites, 1.16 Å from the nearest. Empty or shared site: Hf (1.2 Å from the guest). An atom of Hf (2.3 Å from the guest) lies off the sites, 2.06 Å from an atom of N.", "guest's nearest atoms' distances, Å": {"N": [2.04, 2.04, 2.04], "Hf": [2.27, 2.56, 2.56, 2.56]}, "guest's Bader charge, e": -0.09, "guest's Bader volume, Å³": 15.5, "guest's moment, μB": 0.0, "relaxation volume, Å³": 26.4, "atoms around the guest (x y z from it, Å)": "N 0.61 0.61 -1.85; N -1.85 0.61 0.61; N 0.61 -1.85 0.61; Hf 1.31 1.31 1.31; Hf -1.74 0.70 -1.74; Hf 0.70 -1.74 -1.74; Hf -1.74 -1.74 0.70; N -1.66 -1.66 -1.66; Hf -1.52 2.85 0.65; Hf -1.52 0.65 2.85; Hf 2.85 0.65 -1.52; Hf 2.85 -1.52 0.65; Hf 0.65 2.85 -1.52; Hf 0.65 -1.52 2.85; N 0.74 3.21 0.74; N 3.21 0.74 0.74; N 0.74 0.74 3.21"}, "the highest saddle, in r²SCAN": {"on a hop in which": "the guest moves 1.31 Å", "guest's nearest atoms' distances, Å": {"N": [2.05, 2.06, 2.63, 2.64], "Hf": [2.27, 2.27, 2.64, 2.65]}, "guest's Bader charge, e": -0.36, "guest's Bader volume, Å³": 15.3, "guest's moment, μB": 0.0, "relaxation volume, Å³": 28.8, "atoms around the guest (x y z from it, Å)": "N -1.44 -1.44 0.17; N 1.45 1.45 0.18; Hf -1.55 1.59 0.47; Hf 1.59 -1.55 0.46; N -1.18 1.21 -2.02; N 1.21 -1.18 -2.02; Hf -1.18 -1.18 -2.05; Hf 1.20 1.19 -2.04; Hf -1.06 -1.06 2.37; Hf 1.10 1.09 2.37; N -1.22 1.26 2.63; N 1.26 -1.22 2.63"}, "path": {"about": "Energies here are r²SCAN's with the quicker settings, over form A, which is the lowest with the final ones. These hops can be repeated without end, and each round advances the guest by 1.6 Å along [0 1 -1] on average.", "forms": {"A": {"energy, eV": 0.0, "form": "The guest lies off the sites, 1.16 Å from the nearest. Empty or shared site: Hf (1.2 Å from the guest). An atom of Hf (2.3 Å from the guest) lies off the sites, 2.06 Å from an atom of N."}}, "hops": [{"from": "A", "to": "A", "in which": "the guest moves 1.31 Å", "top, eV": 1.08}, {"from": "A", "to": "A", "in which": "the guest moves 1.34 Å and an atom of Hf moves 1.28 Å", "top, eV": 0.77}]}, "run_times": ["r²SCAN relaxation of the perfect supercell, in our DFT code (128 atoms): 129 s on 16 vCPUs (AMD EPYC).", "r²SCAN single points at the full cutoff, on the fine mesh with a search for lower electronic states, and on the coarse mesh, in our DFT code, 3 runs (128 to 129 atoms): 49 to 59 s each on one H100.", "single points in PBEsol, RPBE, optB86b-vdW, in our DFT code (128 atoms): 206 s on 8 vCPUs (AMD EPYC).", "relaxations of a reference crystal or molecule in each functional, in our DFT code, 8 runs (2 atoms): 7 to 22 s each on 8 vCPUs (AMD EPYC).", "a search for forms and paths with the learned potential PET-OMat-S 1.0, which only proposes structures (129 atoms): 1,052 s on 8 vCPUs (AMD EPYC).", "a stretch of the search for the lowest path, which is many r²SCAN relaxations and elastic bands, in our DFT code (129 atoms): 169 s on one H100.", "single points in PBEsol, RPBE, optB86b-vdW, in our DFT code (129 atoms): 25 s on one H100."]}